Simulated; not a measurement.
{"formula": "Zn2TeSe", "space_group": "P-4m2", "property": "a calculation that gave no result", "of": {"calculation": "a search for hops in a learned potential", "settings": {"ion": "Se", "by": "interstitial"}}, "method": {"name": "a search for hops in a learned potential, for the crystal as relaxed in r²SCAN+rVV10", "program": "UPET 0.3.1, and the DFT code"}, "notes": ["The remaining notes are on the crystal's structure and ground state.", "The gap in r²SCAN+rVV10 is typically 20 to 30% too narrow, by our tests.", "With spin–orbit coupling a gap in r²SCAN+rVV10 is usually too narrow, so it needn't be nearer the real one than the gap without."], "caution": "The crystal's structure or ground state is in some doubt; see the notes after the results.", "structure": {"cell": {"a": 4.152, "c": 5.847}, "sites": [["Zn", "2g", 0, 0.5, 0.2686], ["Te", "1a", 0, 0, 0], ["Se", "1c", 0.5, 0.5, 0.5]], "relaxed_in": "r²SCAN+rVV10", "starting_structure": "an ordered model of a disordered alloy, made by putting other elements into a structure from the Materials Project or the Crystallography Open Database and relaxing it with the learned potential PET-OMat"}, "ground_state": {"method": "r²SCAN+rVV10", "program": "dft", "energy_above_hull_meV_per_atom": 25, "magnetic_order": "none"}, "notes_on_the_results": {"notes": ["No barrier is given for interstitial Se, since the search in the learned potential failed to reach the saddle of a hop that may decide the barrier, and a second search, in PET-OMat, gave no sound path either. So DFT had no sound path to calculate. The search ran in the learned potential PET-MAD, in a supercell of 64 atoms that repeats every 11.7 Å, with the crystal's lattice held. The interstitial and its saddles were then relaxed again in a cell of 320 atoms (21.9 Å), whose energies are given. The potential has no notion of charge. The interstitial can rest in several forms. Form A is a pair of Se atoms 2.34 Å apart that share one Se site. Form B, which is 0.11 eV higher, is a pair of Se atoms 2.32 Å apart that share one Se site. Form C, which is 0.39 eV higher, is at (0.16, 0.00, 0.22), with 2 Zn at 2.36 to 2.43 Å and 1 Te at 2.51 Å (1 atom of Te has moved 1.2 Å). Form D, which is 0.68 eV higher, is at (0.35, 0.00, 0.06), with 1 Zn at 2.33 Å and 1 Te at 2.56 Å (1 atom of Te has moved 1.2 Å). Energies are counted from the interstitial's lowest form. The interstitial's lowest hops are one from form A to form B, of 1.11 Å, with its saddle at 0.14 eV; one from form B to form B, in which the interstitial only turns in place, 2 atoms moving by 1.05 and 1.04 Å, at 0.40 eV; one from form A to form C, in which 2 atoms move together, by 1.75 and 1.22 Å, at 0.59 eV; one from form A to form B, in which 3 atoms move together, by 2.12, 1.22 and 1.21 Å, at 0.65 eV; one from form A to form A, in which 3 atoms move together, by 2.35, 1.22 and 1.22 Å, at 0.65 eV. Of 32 candidate hops, 22 were followed to a saddle, and 9 of those proved to be several hops in a row. As the potential relaxes them, without DFT, the hops that it followed to a saddle cross the crystal in the ab plane at 0.59 eV, which is at best an upper limit. That figure doesn't count as a value. Halfway along, and roughly relaxed by the potential in the smaller cell, one hop whose saddle wasn't reached lies at 0.32 eV (though its saddle is probably over 0.41). The search broke down there, so that is no result. Its band had its highest image at 7.57 eV when given up, which is no result either. The search was then repeated with PET-OMat as the potential. As the potential relaxes them, without DFT, the hops that it followed to a saddle cross the crystal in the ab plane at 0.54 eV, which is at best an upper limit. That figure doesn't count as a value. Halfway along, and roughly relaxed by the potential in the smaller cell, one hop whose saddle wasn't reached lies at 0.22 eV (though its saddle is probably over 0.39). The search broke down there, so that is no result. Its band had its highest image at 5.79 eV when given up, which is no result either. Every barrier, place, length and energy here, but the perfect crystal's, comes from structures that the learned potential relaxed and DFT didn't. Fixed settings of the search for hops, unless a run says otherwise: BFGS relaxes the defect's forms to 0.015 eV/Å or for 150 steps, whichever comes first. A band starts with 5 to 9 images between its ends, and has springs of 1 eV/Å² and the improved tangent. FIRE moves it to 0.3 eV/Å or for 25 steps, and then, with its top image climbing and looser limits for the others, to 0.04 eV/Å or for 80 steps. A band that passes a resting place is split there. A top image that hasn't settled is then moved on its own, by BFGS. A hop is given up if its ends relax to other places, if over 0.12 eV/Å is left on its top image, or if an atom jumps over 2.2 Å between images. In a larger cell BFGS relaxes each form and saddle to 0.01 eV/Å or for 110 steps, with a saddle kept from moving along its band. Any band still running 120 minutes into the search is stopped, and so is any relaxation at 180 minutes. Within one search, any second potential only recalculates the energies, with no atom moved, and its figures aren't given here.", "The remaining notes are on the crystal's structure and ground state.", "Another structure of this formula, one from Alexandria in space group I-42d, lies 11 meV per atom below the crystal."]}, "run_times": {"this_calculation": ["The learned potential PET-MAD, relaxations and nudged elastic bands for an interstitial's hops (65 atoms, at least 22 paths, minima and saddles relaxed again with 321 atoms): 29 min on 16 vCPUs (Intel Xeon).", "The learned potential PET-OMat, relaxations and nudged elastic bands for an interstitial's hops (65 atoms, at least 23 paths, minima and saddles relaxed again with 321 atoms): 27 min on 16 vCPUs (AMD EPYC).", "Together these used 15 vCPU-hours."]}}